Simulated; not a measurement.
{"formula": "Nd2Fe12P7", "space_group": "P-6", "property": "a calculation that gave no result", "of": {"calculation": "a search for hops corrected by DFT", "settings": {"ion": "P", "by": "vacancy", "directions": 1}}, "method": {"name": "a search for hops corrected by DFT, for the crystal as relaxed in r²SCAN", "program": "UPET 0.3.1, and our DFT code"}, "notes": ["The remaining notes are on the crystal's structure and ground state.", "Nd is calculated as trivalent, with its 4f electrons held in the core, so their moment and levels are left out. Its PAW file is pslibrary's, regenerated with an added f projector that was set by agreement with VASP.", "r²SCAN puts the magnetic metals Cr, Fe and Co too low in energy beside many of their compounds, so one that has been made can seem unstable, most of all where that element is among its competing phases.", "r²SCAN can give a metal moments that are too large, or that the real one lacks, and can choose the wrong order."], "caution": "The crystal's structure or ground state is in some doubt; see the notes after the results.", "structure": {"cell": {"a": 9.393, "c": 3.624}, "sites": [["Nd", "1a", 0, 0, 0], ["Nd", "1d", "1/3", "2/3", 0.5], ["Fe", "3j", 0.0919, 0.3791, 0], ["Fe", "3j", 0.3982, 0.2207, 0], ["Fe", "3k", 0.0618, 0.7703, 0.5], ["Fe", "3k", 0.548, 0.1163, 0.5], ["P", "1e", "2/3", "1/3", 0], ["P", "3j", 0.071, 0.621, 0], ["P", "3k", 0.2671, 0.059, 0.5]], "relaxed_in": "r²SCAN", "starting_structure": "a measured one from the Crystallography Open Database"}, "ground_state": {"method": "r²SCAN", "program": "our DFT code", "energy_above_hull_meV_per_atom": 69, "magnetic_order_without_4f_moments": "antiferromagnetic", "kind_of_order_is_decided_in_this_method": false}, "notes_on_the_results": {"notes": ["No barrier is given for P by vacancies, since DFT didn't settle the saddle in 10 steps from the learned potential's structure. The search ran in the learned potential PET-OMat, in a supercell of 126 atoms that repeats every 10.1 Å, with the crystal's lattice held. The vacancy is neutral, since the crystal is a metal. In PET-OMat the perfect supercell is slightly unstable: relaxed from small random shifts, its atoms end up to 0.17 Å from their sites, and its energy falls by 1.9 meV per atom, or 0.24 eV in all. The hops are those of the distorted supercell, with one of each kind standing for the rest. As the potential relaxes it in this supercell, without DFT, the vacancy is split, with one P between two empty sites, P1 and P1, that lie 3.62 Å apart (that P has 9 Fe at 2.20 to 2.50 Å). It is 0.47 eV higher at P1, 0.61 eV higher at P2 and 1.10 eV higher at P3. Energies are counted from the vacancy's lowest form, and the potential's values, in the same supercell, are in brackets. Those values, all of the potential's other figures below and the lengths of the hops come from structures that the potential relaxed and DFT didn't. The vacancy's hop calculated in r²SCAN is one from the split form on P1/P1 to P1, of 1.74 Å along c, with its saddle at 0.42 eV (0.64). DFT's steps broke off before they had settled the saddle at 0.42 eV, so that energy is only the last step's, and is no result. The potential's own energies, on structures that it relaxed and DFT didn't, give 0.64 eV in this supercell. Taken as they stand, DFT's give a path along c at 0.42 eV. That figure comes from a run that broke down, so it is no result. In the supercell the potential has 0.64 eV for the saddle that limits its own easiest path, and on the same structures, with no atom moved, a second potential, MACE-MPA-0, has 0.25 eV.", "The remaining notes are on the crystal's structure and ground state.", "An atom of Fe has a shortest bond of 2.46 Å, against 2.31 in the starting structure. So it may have ended in a higher spin state than the real crystal's, and then the structure, moments and gap aren't the real one's.", "The magnetic order is undecided, since the lowest states are too close to rank with confidence.", "A non-collinear magnetic order, of which none was calculated, is likely to be lower.", "In its magnetic order, a distortion strains the crystal by up to 0.4% and shifts atoms by up to 0.09 Å, which is averaged out in the structure that is given."]}, "run_times": {"this_calculation": ["The learned potential PET-OMat, relaxations and nudged elastic bands for a vacancy's hops, then single points of the smaller cell in MACE-MPA-0 (125 atoms, at least 12 paths, minima and saddles relaxed again with 251 atoms): 60 min on 16 vCPUs (AMD EPYC).", "The learned potential PET-OMat, finite-difference Hessian to precondition DFT's steps, 2 runs (125 atoms): 3.1 min each on 4 vCPUs (AMD EPYC).", "Our DFT code, r²SCAN single point, 19 runs (125 atoms, 40 k-points, spin-polarised): 11 to 20 min each on 16 vCPUs (AMD EPYC), summing to 4.3 h.", "Together these used 86 vCPU-hours."]}}